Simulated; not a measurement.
{"formula": "Na6WP4", "space_group": "P6_3mc", "property": "vacancy", "of": {"defect": "W vacancy", "ends_as": "P on W's site beside a vacancy of P", "charge": 0}, "method": {"name": "r²SCAN supercell, relaxed in a fixed cell", "program": "dft", "known_error": "In 25 pure metals the vacancy's energy was 0.3 eV from the measured one on average and up to 1.1 eV off, and five vacancies other than O's in compounds with a gap were 0.2 to 1.1 eV too low; no alloy or metallic compound was checked, and of magnetic compounds only two oxides, whose O vacancies were 0.3 and 0.9 eV too high."}, "notes": ["It is in a supercell of 66 atoms that repeats every 11.6 Å.", "In the compound the chemical potential of W is at most its element's, and wherever it is lower, the vacancy costs less by as much.", "Only the neutral defect was calculated, though in a crystal with a gap a charged one may cost less.", "The values leave out spin–orbit coupling.", "The remaining notes are on the crystal's structure and ground state.", "The gap in r²SCAN is typically 20 to 30% too narrow, by our tests."], "caution": "Some of these results are doubtful; see the notes after them.", "values": {"formation_energy_with_its_atom_put_in_its_element_eV": 2.19, "element_as": "bcc W (space group Im-3m)", "change_of_net_moment_muB": 0.0}, "structure": {"cell": {"a": 9.117, "c": 7.142}, "sites": [["Na", "6c", 0.1477, 0.8523, 0], ["Na", "6c", 0.4676, 0.5324, 0.3228], ["W", "2b", "1/3", "2/3", 0.7107], ["P", "2b", "1/3", "2/3", 0.0329], ["P", "6c", 0.1946, 0.8054, 0.6083]], "relaxed_in": "r²SCAN", "starting_structure": "a calculated one from the Materials Project"}, "ground_state": {"method": "r²SCAN", "program": "dft", "energy_above_hull_meV_per_atom": 0, "magnetic_order": "none"}, "notes_on_the_results": {"notes": ["With no atom moved, it would take 7.94 eV in a run without spin, and perhaps far less with spin.", "Relaxing moves the nearest atoms: 4 P by 0.07 to 2.22 Å inwards. One P atom moves into the empty site and leaves its own, so the defect is an antisite beside a vacancy of P. The distances that shorten by 0.4 Å or more, to under 3.6 Å, are 3 P–P from 3.78 to 2.23 Å, 1 Na–P from 5.55 to 3.15 Å and 1 Na–P from 4.77 to 3.43 Å.", "The crystal's gap in r²SCAN is 1.52 eV, and the vacancy leaves 2.0 electrons in it, about 0.3 eV above the valence band. Its empty levels lie down to about 0.2 eV under the conduction band, and further filled levels lie up to about 0.2 eV above the valence band.", "A learned potential (PET-OMat) gave DFT its first guess. It also pushed the atoms around this vacancy to look for other minima, and the lowest that it reached in that way led DFT to the form that counts. Such a search can miss a still lower one. Five further starting structures for DFT had a new bond or two between the vacancy's anions, or one anion moved into the empty site. Those gave no clearly lower form. Also relaxed: the same site from its first guess, 0.02 eV higher (its largest move is P's 2.14 Å, its shortest new contact is P–P at 2.25 Å and its highest filled level lies about 0.5 eV above the valence band); the same site from a starting structure with bonded anions, 1.36 eV higher (its largest move is P's 1.79 Å, its shortest new contact is P–P at 2.16 Å and its highest filled level lies about 0.8 eV above the valence band)."]}, "run_times": {"this_property": ["The learned potential PET-OMat, relaxations of a supercell with a vacancy (65 atoms, 1 defect position): 72 s on 16 vCPUs (AMD EPYC).", "r²SCAN relaxation in a fixed cell, 9 runs (4 k-points): from 14 s (65 atoms, 6 steps) to 2.1 min (65 atoms, 13 steps) on 16 vCPUs (Intel Xeon), summing to 6.8 min.", "r²SCAN single point, 18 runs (65 atoms): from 17 s (4 k-points, spin-polarised) to 78 s (3×3×3 k-mesh) on 16 vCPUs (Intel Xeon), summing to 10 min.", "r²SCAN single point, 3 runs: from 10 s (22 atoms, 12 k-points) to 29 s (22 atoms, 81 k-points) on 4 vCPUs (Intel Xeon), summing to 62 s.", "Together these used 4.9 vCPU-hours.", "Its runs, timed or not, include those on the perfect crystal, but not any shared ones behind its element's energy."]}}